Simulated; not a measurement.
{"formula": "Cs2NaGdCl6", "space_group": "Fm-3m", "property": "band gap", "method": {"name": "HSE06, without phonons or spin–orbit coupling", "program": "dft", "known_error": "In our tests on 19 halides to which it gave over 6 eV, HSE06 was 2 eV narrower than the measured gap on average."}, "notes": ["HSE06 with spin–orbit coupling isn't set up here for magnets.", "The remaining notes are on the crystal's structure and ground state.", "r²SCAN+rVV10 can choose the wrong magnetic order, or give one to a crystal that really has none."], "caution": "The crystal's structure or ground state is in some doubt; see the notes after the results.", "structure": {"cell": {"a": 10.692}, "sites": [["Cs", "8c", 0.25, 0.25, 0.25], ["Na", "4a", 0, 0, 0], ["Gd", "4b", 0.5, 0.5, 0.5], ["Cl", "24e", 0.2525, 0, 0]], "relaxed_in": "r²SCAN+rVV10", "starting_structure": "a calculated one from the Materials Project"}, "values": {"band_gap_eV": 6.32, "gap_type": "direct", "valence_top_at": "Γ", "conduction_bottom_at": "Γ", "least_direct_gap_eV": 6.32, "band_gap_with_spin_orbit_eV": null}, "ground_state": {"method": "r²SCAN+rVV10", "program": "dft", "energy_above_hull_meV_per_atom": 0, "band_gap_eV": 4.43, "magnetic_order": "ferromagnetic", "kind_of_order_is_decided_in_this_method": false}, "notes_on_the_results": {"notes": ["Both edges belong to the majority spin.", "The remaining notes are on the crystal's structure and ground state.", "The magnetic order is undecided, since the lowest states are too close to rank with confidence. The spins lie 7.6 Å or more apart and hardly couple, so they would be paramagnetic at all but the lowest temperatures."]}, "run_times": {"this_property": ["HSE06 single point with band energies (10 atoms, 16 k-points, bands at 2 k-points, spin-polarised): 16 s on 16 vCPUs (Intel Xeon)."]}}